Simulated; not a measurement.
{"reaction": "ZrI(NMe2)3 → Zr(NMe2)3 + I", "what": "Loss of I from tris(dimethylamido)iodozirconium as a radical, in the gas", "ligands": {"NMe2": "dimethylamido"}, "about": "Each species is calculated as one uncharged molecule in vacuum, in its lowest form found, whatever its form in a real solid, liquid or vapour. Molecules are chosen to fill series, and some have never been made.", "series": ["Loss of I from MI(NMe2)3 as a radical, in the gas", "Loss of X from Zr(NMe2)3X as a radical, in the gas", "Loss of I from ZrIZ3 as a radical, in the gas"], "method": {"program": "The DFT code, in Gaussian basis sets, with all electrons and scalar relativity (X2C).", "structures": "Shapes, conformers and spins were searched with the learned potential OrbMol-v2. The lowest few of each spin were then relaxed in PBE0-D3(BJ), which also gave the harmonic vibrations. That used x2c-TZVPPall on C and H, and the energies' basis on other atoms.", "energies": "Single points on those structures, each with a search for lower electronic states, in x2c-TZVPPall (quadruple zeta from K on) with added diffuse functions, and with no counterpoise correction. Open shells are unrestricted, and so is a singlet where that lowers it. Each species has the spin that is lowest in ωB97M-V, which is the main method. ωB97M(2) is a double hybrid. Its second-order term can fail badly for a partly filled d shell, above all in the first row.", "CCSD(T)": "On restricted Hartree–Fock orbitals, in x2c-TZVPPall, plus MP2's change on going to x2c-QZVPPall with added diffuse functions. Hf to Hg instead have cc-pwCVTZ-PP and cc-pwCVQZ-PP, with core potentials. The valence is correlated, with any shells just under it, and the rest is frozen. It isn't extrapolated to a complete basis.", "thermal_terms": "An ideal gas at 1 bar, of rigid rotors with PBE0-D3(BJ)'s unscaled harmonic vibrations. The entropy of modes under about 100 cm⁻¹ is damped by Grimme's formula. Only one conformer counts, so entropies and free energies of floppy molecules are rough. All the methods share these terms, and the spin–orbit shift.", "charges_and_bond_orders": "Intrinsic charges and spin populations come from the DFT code's own form of intrinsic atomic orbitals, and bond orders are Wiberg–Mayer indices in similar orbitals.", "spin_orbit_coupling": "Its shift is that of self-consistent two-component PBE0, in a triple-zeta basis with spin–orbit core potentials on heavy atoms. A light degenerate radical has its first-order lowering instead, and a free F, Cl or Br atom has its hydride's shift plus that lowering (an atom's from the DFT code's built-in PBE atom)."}, "check_against_measurements": "This reaction counts as unchecked, as the check had too few cases like it. On 30 measured transition metals' bond enthalpies (nearly all to F, Cl or methyl, and none of them to Zr or Hf), ωB97M-V is off by a mean of 18 kJ/mol (4.8%), and passes the marks that were set beforehand.", "check_of_the_search": "Of 139 random reactions that were searched again, with 2.5 times the effort and other random starts, 0 of 263 species and 2 of 32 saddles came out over 4 kJ/mol lower. The largest fall in a barrier was 41 kJ/mol (13%). The reaction enthalpies moved by a mean of 0.1 kJ/mol (0.04%). That leaves out 1 whose repeat hadn't ended.", "products_less_reactants": {"enthalpy_at_298_K_kJ_per_mol": {"ωB97M-V": 382.0, "PBE0-D3(BJ)": 384.4, "r²SCAN-D4": 383.0, "ωB97M(2)": 395.6, "CCSD(T)": 392.4}, "agreement": "The 5 values agree on its sign. They span 14 kJ/mol, or 4% of ωB97M-V's.", "its_parts_kJ_per_mol": {"ωB97M-V electronic energy": 416.7, "spin–orbit shift": -32.0, "PBE0-D3(BJ) zero-point energy": -3.8, "heating to 298 K": 1.2}, "PBE0-D3(BJ)_entropy_at_298_K_J_per_mol_K": 138, "ωB97M-V_Gibbs_energy_at_1_bar_kJ_per_mol": {"298 K": 341, "500 K": 312, "700 K": 282}, "D3(BJ)_dispersion's_part_of_PBE0's_value_kJ_per_mol": 16.6}, "the_broken_bond_in_PBE0-D3(BJ)": {"ligand": "I", "distances_Å": {"Zr–I": 2.801}, "bond_order": 0.8, "relaxed_force_constant_N_per_m": 123, "ligand's_intrinsic_charge_e": -0.47, "ligand's_Bader_charge_e": -0.68, "electronic_energy_to_part_the_unrelaxed_fragments_kJ_per_mol": 437, "their_relaxation_afterwards_kJ_per_mol": {"the rest": -18, "the ligand": 0}}, "ceilings_on_the_rate": {"method": "A rough ceiling, as no path was searched: the equilibrium constant, times the rate at which the two products would rejoin if every collision of hard spheres 5 Å across did so, and at most kT/h. A barrier to rejoining, a change of spin or the need to line up makes the real rate lower, perhaps by powers of ten. It's the forward rate alone, in the high-pressure limit, so a small molecule at a reactor's pressure can be far slower, and a surface far faster. The rates aren't checked against measurements, and an error of 10 kJ/mol changes one 8-fold at 300 °C. The methods share their entropies, whose error can be tenfold too, and isn't in the spread.", "200 °C": {"log10_of_the_rate_per_s": {"ωB97M-V": -25.2, "PBE0-D3(BJ)": -25.5, "r²SCAN-D4": -25.3, "ωB97M(2)": -26.7, "CCSD(T)": -26.4}, "spread_across_methods_in_powers_of_ten": 1.5, "in_ωB97M-V": {"set_by": "the products' parting", "ΔH_kJ_per_mol": 381, "log10_of_the_prefactor_of_exp(−ΔH/RT)_per_s": 16.9}}, "300 °C": {"log10_of_the_rate_per_s": {"ωB97M-V": -17.8, "PBE0-D3(BJ)": -18.1, "r²SCAN-D4": -17.9, "ωB97M(2)": -19.1, "CCSD(T)": -18.8}, "spread_across_methods_in_powers_of_ten": 1.2, "in_ωB97M-V": {"set_by": "the products' parting", "ΔH_kJ_per_mol": 381, "log10_of_the_prefactor_of_exp(−ΔH/RT)_per_s": 16.9}}, "400 °C": {"log10_of_the_rate_per_s": {"ωB97M-V": -12.7, "PBE0-D3(BJ)": -12.9, "r²SCAN-D4": -12.7, "ωB97M(2)": -13.7, "CCSD(T)": -13.5}, "spread_across_methods_in_powers_of_ten": 1.1, "in_ωB97M-V": {"set_by": "the products' parting", "ΔH_kJ_per_mol": 381, "log10_of_the_prefactor_of_exp(−ΔH/RT)_per_s": 16.9}}}, "species": [{"species": "ZrI(NMe2)3", "name": "tris(dimethylamido)iodozirconium", "formula": "C6H18IN3Zr", "spin": "singlet", "starts_relaxed": {"by the learned potential": 32, "by DFT, until clearly higher": 1}, "in_PBE0-D3(BJ)": {"bonds_to_the_centre": [{"ligand": "I", "count": 1, "distances_Å": {"Zr–I": 2.801}, "bond_order": 0.8, "relaxed_force_constant_N_per_m": 123, "ligand's_intrinsic_charge_e": -0.47}, {"ligand": "NMe2", "count": 3, "distances_Å": {"Zr–N": 2.016}, "bond_order": 1.05, "relaxed_force_constant_N_per_m": 310, "ligand's_intrinsic_charge_e": -0.26}], "angles_degrees": {"I–Zr–N": [110], "N–Zr–N": [109]}, "centre's_charge_e": {"intrinsic": 1.24, "Bader": 2.29}, "dipole_moment_D": 4.05, "highest_filled_level_eV": -6.48, "orbital_gap_eV": 6.06, "zero_point_energy_kJ_per_mol": 643.2, "entropy_at_298_K_J_per_mol_K": 569, "strongest_harmonic_infrared_bands_[cm⁻¹,km/mol]": [[976, 336], [1294, 152], [2982, 381], [3023, 179], [3044, 166]], "atoms_Å": "Zr 0.000 0.000 0.000; I -1.865 1.273 -1.657; C 0.315 -3.157 -0.309; N -0.399 -1.974 0.088; C -1.727 -2.249 0.588; H 0.446 -3.849 0.534; H 1.306 -2.897 -0.683; H -0.217 -3.703 -1.100; H -2.349 -2.754 -0.163; H -1.703 -2.877 1.489; H -2.248 -1.320 0.853; C -0.441 0.236 3.148; N -0.094 0.772 1.860; C 0.169 2.192 1.885; H 0.370 0.381 3.874; H -1.338 0.720 3.560; H -0.636 -0.835 3.076; H 0.402 2.567 0.879; H 1.024 2.438 2.529; H -0.700 2.763 2.238; C 2.015 -0.256 -2.065; N 1.863 0.262 -0.725; C 3.045 0.914 -0.232; H 2.257 0.536 -2.785; H 2.802 -1.021 -2.122; H 1.084 -0.723 -2.414; H 3.899 0.225 -0.197; H 3.335 1.761 -0.868; H 2.880 1.290 0.779"}}, {"species": "Zr(NMe2)3", "name": "tris(dimethylamido)zirconium", "formula": "C6H18N3Zr", "spin": "doublet", "⟨S²⟩_in_ωB97M-V": 0.752, "starts_relaxed": {"by the learned potential": 32, "by DFT, until clearly higher": 1}, "in_PBE0-D3(BJ)": {"bonds_to_the_centre": [{"ligand": "NMe2", "count": 3, "distances_Å": {"Zr–N": 2.038}, "bond_order": 1.01, "relaxed_force_constant_N_per_m": 280, "ligand's_intrinsic_charge_e": -0.32}], "angles_degrees": {"N–Zr–N": [120]}, "centre's_charge_e": {"intrinsic": 0.97, "Bader": 1.82}, "centre's_intrinsic_spin_population": 1.06, "dipole_moment_D": 0.15, "highest_filled_level_eV": -3.89, "orbital_gap_eV": 3.01, "zero_point_energy_kJ_per_mol": 639.4, "entropy_at_298_K_J_per_mol_K": 526, "strongest_harmonic_infrared_bands_[cm⁻¹,km/mol]": [[549, 135], [982, 383], [1288, 153], [2968, 727], [3006, 228]], "atoms_Å": "Zr 0.000 0.000 0.000; C 1.768 2.464 -0.883; N 0.737 1.900 -0.054; C 0.171 2.877 0.843; H 2.158 1.722 -1.584; H 1.389 3.305 -1.481; H 2.613 2.841 -0.289; H 0.935 3.313 1.503; H -0.584 2.424 1.495; H -0.311 3.705 0.303; C -2.217 -1.719 1.071; N -1.838 -0.353 0.808; C -2.877 0.574 1.168; H -1.401 -2.409 0.830; H -3.095 -2.025 0.484; H -2.457 -1.877 2.132; H -3.108 0.536 2.243; H -2.591 1.600 0.924; H -3.810 0.362 0.627; C 2.380 -1.300 -1.291; N 0.989 -1.499 -0.965; C 0.509 -2.780 -1.409; H 2.557 -1.315 -2.376; H 3.017 -2.074 -0.840; H 2.740 -0.338 -0.911; H -0.555 -2.899 -1.192; H 0.632 -2.901 -2.495; H 1.046 -3.610 -0.926"}}, {"species": "I", "name": "iodine atom", "formula": "I", "smiles": "[I]", "spin": "doublet", "⟨S²⟩_in_ωB97M-V": 0.753}], "run_times": ["search over shapes, conformers and spins, with the learned potential OrbMol-v2, 2 runs (28 to 29 atoms): 146 to 309 s each on 4 vCPUs (AMD EPYC).", "PBE0-D3(BJ) relaxations and vibrations, in the DFT code, 2 runs (28 to 29 atoms): 262 to 553 s each on 16 vCPUs (AMD EPYC).", "single points in four functionals, with PBE0's charges and bond orders, in the DFT code, 2 runs (28 to 29 atoms): 202 to 250 s each on 16 vCPUs (AMD EPYC).", "PBE0-D3(BJ) relaxations and vibrations, in the DFT code (1 atoms): 6 s on 4 vCPUs (AMD EPYC).", "single points in four functionals, with PBE0's charges and bond orders, in the DFT code (1 atoms): 7 s on 4 vCPUs (AMD EPYC).", "PBE0 single points without and with spin–orbit coupling, in the DFT code, 2 runs (28 to 29 atoms): 55 to 133 s each on 8 vCPUs (AMD EPYC).", "CCSD(T) in a triple-zeta basis, and MP2 in a quadruple-zeta one, in the DFT code, 2 runs (28 to 29 atoms): 77 to 113 s each on one H200.", "PBE0 single points without and with spin–orbit coupling, in the DFT code (1 atoms): 4 s on 4 vCPUs (AMD EPYC).", "CCSD(T) in a triple-zeta basis, and MP2 in a quadruple-zeta one, in the DFT code (1 atoms): 5 s on 4 vCPUs (AMD EPYC).", "PBE0-D3(BJ) single points of the two unrelaxed fragments, in the DFT code (28 atoms): 37 s on 8 vCPUs (AMD EPYC)."]}